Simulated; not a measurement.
{"formula": "BaRhTaO6", "space_group": "P312", "property": "band gap and magnetic moments under pressure", "method": {"name": "r²SCAN, from cells of slightly less and more volume with the shape and atoms relaxed, at 0 K", "program": "dft", "known_error": "In our tests of r²SCAN on nine mostly stiff crystals without moments, the gap's dE/d ln V was on average 1.0 eV from the measured one and its dE/dP 7 meV per GPa, though a soft crystal's error per GPa can be many times that, and those tests say nothing of a magnet's slopes."}, "notes": ["The slopes leave out spin–orbit coupling, which can change them.", "The remaining notes are on the crystal's structure and ground state.", "The magnetic orders were compared without spin–orbit coupling, which is strong on Rh, and can change which is lowest.", "r²SCAN can choose the wrong magnetic order, or give one to a crystal that really has none."], "caution": "Some of these results are doubtful; see the notes after them.", "values": {"gap_slope_with_pressure_meV_per_GPa": -4.8, "gap_slope_with_log_volume_eV": 0.42, "least_direct_gap_slope_with_log_volume_eV": 0.42, "log_moment_slope_with_log_volume": 0.16, "hydrostatic_bulk_modulus_GPa": 88.8}, "structure": {"cell": {"a": 5.274, "c": 5.751}, "sites": [["Ba", "1a", 0, 0, 0], ["Rh", "1d", "1/3", "2/3", 0.5], ["Ta", "1f", "2/3", "1/3", 0.5], ["O", "6l", 0.004, 0.3867, 0.3089]], "relaxed_in": "r²SCAN", "starting_structure": "a calculated one from the Alexandria database"}, "ground_state": {"method": "r²SCAN", "program": "dft", "energy_above_hull_meV_per_atom": 119, "band_gap_eV": 0.22, "band_gap_with_spin_orbit_eV": 0.21, "magnetic_order": "antiferromagnetic"}, "notes_on_the_results": {"notes": ["With 1% less and more volume (steps of 0.01 in ln V), and the shape and atoms relaxed, in the same magnetic order, the pressure changes by +0.91 and −0.87 GPa, which is a bulk modulus of 88.8 GPa. Each 1% of volume changes a by 0.17% and c by 0.65%.", "The r²SCAN gap changes by −4 meV when squeezed and by +4 meV when stretched, so dE/d ln V is 0.42 eV and dE/dP is −4.8 meV per GPa.", "The gap stays direct, so the least direct gap has nearly the same slope.", "The integral of the spin density's size, which is 0.23 μB per atom, changes by −0.17% when squeezed and by +0.16% when stretched, so d ln m/d ln V is 0.16.", "A slope of under 1 eV in the volume is within the method's error, so even its sign is unsure.", "The remaining notes are on the crystal's structure and ground state.", "A distortion to a lower symmetry strains the crystal by up to 1.2% and shifts atoms by up to 0.02 Å, which is averaged out in the structure that is given.", "Without a U, the gap in r²SCAN of a compound with moments on an open d shell can be several times too narrow."]}, "run_times": {"this_property": ["r²SCAN relaxation in a fixed cell, 7 runs (18 atoms, 147 k-points, spin-polarised): from 15 s (1 step) to 87 s (8 steps) on 16 vCPUs (AMD EPYC), summing to 5.5 min.", "r²SCAN single point with band energies, 3 runs (18 atoms, 147 k-points, bands at 136 k-points, spin-polarised): 47 to 54 s each on 16 vCPUs (AMD EPYC), summing to 2.5 min.", "Together these used 2.1 vCPU-hours."]}}